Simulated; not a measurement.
{"formula": "MgTi2In2", "space_group": "P4/mbm", "property": "magnetic moments under pressure", "method": {"name": "r²SCAN, from cells of slightly less and more volume with the shape and atoms relaxed, at 0 K", "program": "dft", "known_error": "In our tests of r²SCAN on three strongly magnetic metals, the net moment's fall with pressure was within 12% of the measured one in two of them, but three times too small in YFe₂, and in 29 crystals whose d ln m/d ln V was 1 or more, another meta-GGA found no magnetic order in half, and typically differed by a factor of two in the rest."}, "notes": ["The remaining notes are on the crystal's structure and ground state.", "r²SCAN can give a metal moments that are too large, or that the real one lacks, and can choose the wrong order."], "caution": "The crystal's structure or ground state is in some doubt; see the notes after the results.", "values": {"log_moment_slope_with_log_volume": 1.89, "hydrostatic_bulk_modulus_GPa": 73.9}, "structure": {"cell": {"a": 7.701, "c": 3.509}, "sites": [["Mg", "2a", 0, 0, 0], ["Ti", "4h", 0.1674, 0.6674, 0.5], ["In", "4g", 0.3664, 0.8664, 0]], "relaxed_in": "r²SCAN", "starting_structure": "a guess, made by putting other elements into a structure that a learned potential had relaxed, and scaling its cell"}, "ground_state": {"method": "r²SCAN", "program": "dft", "energy_above_hull_meV_per_atom": 167, "magnetic_order": "antiferromagnetic"}, "notes_on_the_results": {"notes": ["With 2% less and more volume (steps of 0.02 in ln V), and the shape and atoms relaxed, in the same magnetic order, the pressure changes by +1.54 and −1.41 GPa, which is a bulk modulus of 73.9 GPa. Each 1% of volume changes a by 0.35% and c by 0.30%.", "The integral of the spin density's size, which is 0.69 μB per atom, changes by −3.89% when squeezed and by +3.65% when stretched, so d ln m/d ln V is 1.89.", "The remaining notes are on the crystal's structure and ground state.", "The crystal's relaxation moved far from the starting structure."]}, "run_times": {"this_property": ["r²SCAN relaxation in a fixed cell, 7 runs (20 atoms, 250 k-points, spin-polarised): from 17 s to 54 s (both of those: 1 step) on 16 vCPUs, summing to 3.5 min."]}}